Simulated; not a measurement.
{"formula": "Fr4Sr3F10", "space_group": "I4/mmm", "property": "relaxed structure and formation energy", "method": {"name": "r²SCAN", "program": "dft", "known_error": "On oxides and halides in our tests, it missed measured formation enthalpies by 0.07 eV per atom and volumes by 1% on average."}, "notes": ["A learned potential took the relaxation's first steps, and DFT finished it. No distortion of lower symmetry was looked for, except any that an order of spins or orbitals brings, so the crystal may be unstable against one.", "The values with spin–orbit coupling rest on a further run, with no atom moved. All the others leave it out.", "The hull is built from a list of measured and predicted phases of these elements, in the same method. Most of those were relaxed by a learned potential and then loosely by DFT, which in a few left the potential's cell as it was.", "A label such as Fr1 counts that element's sites, in the structure's order.", "Our list of phases has no other structure of this formula, so none was compared.", "Nearly all the compounds of Fr from which the hull is built are copies of like elements' compounds, so a missing competing phase is likelier than usual.", "Francium has no stable isotope, so this crystal is radioactive.", "The gap of a halide in r²SCAN is typically 25 to 35% too narrow, by our tests.", "With spin–orbit coupling a gap in r²SCAN is usually too narrow, so it needn't be nearer the real one than the gap without."], "structure": {"cell": {"a": 4.779, "c": 34.382}, "sites": [["Fr", "4e", 0, 0, 0.2953], ["Fr", "4e", 0, 0, 0.4307], ["Sr", "2a", 0, 0, 0], ["Sr", "4e", 0, 0, 0.1397], ["F", "4c", 0, 0.5, 0], ["F", "4e", 0, 0, 0.0697], ["F", "4e", 0, 0, 0.2092], ["F", "8g", 0, 0.5, 0.1388]], "relaxed_in": "r²SCAN", "before_relaxation": {"source": "a guess, made by putting other elements into another crystal's structure, with its cell estimated from like compounds, by learned potentials and a fit to DFT's volumes", "space_group": "I4/mmm", "cell": {"a": 4.84, "c": 34.534}, "sites": [["Fr", "4e", 0, 0, 0.2954], ["Fr", "4e", 0, 0, 0.4309], ["Sr", "2a", 0, 0, 0], ["Sr", "4e", 0, 0, 0.1405], ["F", "4c", 0, 0.5, 0], ["F", "4e", 0, 0, 0.07], ["F", "4e", 0, 0, 0.2108], ["F", "8g", 0, 0.5, 0.139]]}}, "values": {"formation_energy_eV_per_atom": -3.539, "energy_above_hull_meV_per_atom": 5, "band_gap_eV": 6.19, "gap_is_direct": false, "least_direct_gap_eV": 6.27, "density_g_per_cm3": 5.69, "volume_Å3_per_atom": 23.09, "magnetic_order": "none", "formation_energy_with_spin_orbit_eV_per_atom": -3.539, "band_gap_with_spin_orbit_eV": 6.08, "least_direct_gap_with_spin_orbit_eV": 6.12, "dimensions_of_bonding": 3, "is_polar": false, "nearest_neighbours_Å": {"Sr–F": 2.39, "Fr–F": 2.96}, "neighbours": {"Fr1": "9 F (1 at 2.96, 4 at 3.29 and 4 at 3.38 Å)", "Fr2": "12 F (4 at 3.37 and 8 at 3.38 Å) [FrF₁₂ cuboctahedron]", "Sr1 and Sr2": "6 F at 2.39 to 2.40 Å [SrF₆ octahedron]", "F1, F2 and F4": "2 Sr at 2.39 to 2.40 Å (179 to 180° apart) and 4 Fr at 3.29 to 3.38 Å", "F3": "1 Sr at 2.39 Å and 5 Fr (1 at 2.96 and 4 at 3.38 Å)"}, "lowest_mixture_of_other_formulas": [{"formula": "SrF2", "space_group": "Fm-3m", "share_of_atoms": 0.529, "formation_energy_eV_per_atom": -4.24, "structure_is_from": "the Materials Project"}, {"formula": "FrF", "space_group": "Fm-3m", "share_of_atoms": 0.471, "formation_energy_eV_per_atom": -2.761, "structure_is_by_analogy": true}], "energy_above_that_mixture_meV_per_atom": 5}, "notes_on_the_results": {"notes": ["Through its 6 F, Sr1 shares corners with 6 Sr (Sr–F–Sr 180°). Through its 6 F, Sr2 shares corners with 5 Sr (Sr–F–Sr 179 to 180°). That count leaves out Fr.", "The formation energy is relative to bcc Fr (a calculated form, as the solid has never been made), fcc Sr (ferromagnetic in r²SCAN, unlike the real metal; the moments lower that metal by about 8 meV per Sr atom) and F₂ molecules.", "The relaxed crystal is itself among the listed phases, one built by analogy with a form of Cs₄Sr₃F₁₀.", "No moments survive from a start with parallel spins.", "The band gap is indirect, from the zone-boundary point k = (0.5, 0.5, 0) to Γ. The least direct gap lies at Γ. Here k is in the reciprocal axes of the conventional cell."]}, "run_times": {"relaxation_and_ground_state": ["The learned potential PET-MAD, first guess at the structure, which DFT may not use (17 atoms): 9 s on 4 vCPUs (AMD EPYC).", "r²SCAN single point, 3 runs (17 atoms): from 15 s (25 k-points) to 93 s (25 k-points, spin-polarised) on 4 vCPUs (Intel Xeon), summing to 3.3 min.", "r²SCAN relaxation (17 atoms, 25 k-points, 6 steps): 88 s on 4 vCPUs (Intel Xeon).", "r²SCAN single point with band energies, 6 runs (17 atoms, 25 k-points): from 23 s (bands at 8 k-points) to 80 s (bands at 31 k-points) on 4 vCPUs (Intel Xeon), summing to 4.2 min.", "r²SCAN+SOC single point with band energies, 2 runs (17 atoms, 25 k-points): 86 s (bands at 9 k-points) and 9.9 min (with a search for the band edges over many further k-points) on 16 vCPUs (Intel Xeon).", "Together these used 3.6 vCPU-hours."]}}